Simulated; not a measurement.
{"what": "The passage of one Ta atom through monolayer 1T-PtS₂ with one S vacancy in the upper face.", "series": ["Metals through monolayer 1T-PtS₂ with one S vacancy in the upper face (the metal changes)", "Ta through openings in monolayer 1T-PtS₂ (the opening changes)", "Ta through sheets with one chalcogen vacancy in the upper face (the sheet changes)"], "method": "Plane-wave PAW DFT in our DFT code, with a smooth cutoff about 570 eV, Gaussian smearing of 0.01 eV, a dipole correction and a search for lower electronic states at each minimum and top. Structures, and every value that names no other method, are from r²SCAN+rVV10 on Γ alone, at its own lattice constant. The values of HSE06+rVV10, rev-vdW-DF2, RPBE are single points at those structures, and not their own minima or saddles. HSE06's rVV10 has our DFT code's own fitted damping. RPBE has no dispersion. Each value under energies includes the change that r²SCAN+rVV10 gave on a Γ-centred 3×3 k-mesh. The periodic cell is neutral, with one guest, and the sheet free-standing, with no substrate, metal film or field. Energies are static, with no zero-point or thermal terms, and with collinear spin and no spin–orbit coupling.", "search": "The learned potential PET-MAD-S 1.6 proposed the structures: it dropped the atom on up to ten spots of each face (or of one, where they're alike) and put it at 16 random places in the sheet, all within 2.6 Å of the defect's middle, and relaxed 6 ways through, of which 2 had their minima relaxed in DFT. The minima and tops given here were then relaxed in r²SCAN+rVV10, with every atom free and the cell fixed, the tops by a climbing elastic band. The atom was also dropped into the widest channel in r²SCAN+rVV10 itself. The path is the lowest over all those hops, which may be joined through copies by symmetry. Hops that looked far lower than the highest weren't climbed. No search was made for a path on which one of the sheet's atoms goes on in the guest's place, so a lower route may exist.", "lab_check": "The barriers are unchecked, as we found no measured one for a metal's passage through a known opening. Against related measurements, mostly on supported sheets or bulk crystals, r²SCAN+rVV10 missed two of our marks. Taking a top under the free atom's energy plus 0.3 eV as passable, it gave 4 of 5 reported outcomes (3 of them inferred with DFT's help), but not the only one that was blocked, Au at bilayer silica. For K on graphene it gave a binding 46% (0.46 eV) stronger, and a height just over 7% lower, than those on graphite, against marks of 25% and 7%. It met our marks on 6 bond lengths in graphene's holes (1.2% off on average; 4 are EXAFS fits of N-doped carbon powders) and on adatoms' sites and magnetism (5 of 6 right, but not Co's site).", "known_errors": "The search can miss a lower path or minimum. A second one, with other random starts and twice the effort, moved 5 of 58 random cases' barriers by over 0.1 eV: one down by 0.4 eV (53%), and four up by 8 to 14%. Another learned potential led DFT to a barrier over 0.1 eV lower in 2 of 27 (by 4 to 5%), and to such a deeper minimum in 1 of 28 (by 7% of its binding). Cells about twice as large moved 10 barriers by 0.05 eV on average (1.5% of their mean, but 45% of the smallest), and their binding energies by up to 7%, though the cases that depend most on the k-mesh weren't among them. In 4 cases VASP, on the same structures, differed by up to 0.02 eV in the barrier (at most 8%) and up to 0.13 eV in the binding energy (29% of that one).", "definitions": "A minimum counts if the guest has pulled none of the sheet's atoms from its place and lies within 3.4 Å of the defect's axis, or else only where no other was found. A landing is the lowest such one that an atom dropped from that side relaxed into, which can lie within the sheet, or at which the proposed paths stopped at over 1.8 Å from the middle on that side, if the way from there has the same top. A barrier is the path's top over that landing, so it leaves out the energy to get away again afterwards. The binding energy is the free atom's and the empty sheet's, less that of the deepest minimum that counts, which needn't lie on the path. A height is over the sheet's middle plane, as that lies about the atom. The solid metal is bcc Ta.", "doubts": ["Some of these results are doubtful; see the notes after them."], "empty_sheet": {"cell": "Pt16S31", "unstrained_lattice_constant_A": 3.524, "faces_are_alike": false, "widest_straight_channel_radius_to_the_nuclei_A": 1.98, "cell_moment_muB": {"r²SCAN+rVV10": 0.0, "HSE06+rVV10": 0.0, "rev-vdW-DF2": 0.0, "RPBE": 0.0}, "highest_filled_and_lowest_empty_level_from_the_upper_vacuum_eV": {"r²SCAN+rVV10": [-6.29, -5.02], "HSE06+rVV10": [-6.51, -4.86]}, "about": "This is the lowest form that was found from starts near the plain cut. One whose atoms have hopped to other sites could be lower.", "largest_move_as_the_opening_relaxed_A": 0.09}, "free_atom_moment_muB": {"r²SCAN+rVV10": 3.0, "HSE06+rVV10": 3.0, "rev-vdW-DF2": 3.0, "RPBE": 3.0}, "outcome": "A trap lies on the path, out of which the atom has to climb about 3.9 eV in r²SCAN+rVV10, more than the barrier from above. On the way from below the atom meets a trap, out of which it has to climb about 1.4 eV in r²SCAN+rVV10, more than the barrier from that side. In r²SCAN+rVV10 the cell's moment is 1 μB at the upper landing and 5 at the top, so the barrier assumes that the spin changes freely on the way. In its deepest minimum the guest has taken the site of one Pt, which it has pushed 2.1 Å away. That minimum still counts, as that atom keeps at least half of its bonds.", "energies": {"barrier_from_above_eV": {"r²SCAN+rVV10": 3.66, "HSE06+rVV10": 3.75, "rev-vdW-DF2": 3.72, "RPBE": 3.69}, "barrier_from_below_eV": {"r²SCAN+rVV10": 0.08, "HSE06+rVV10": 0.13, "rev-vdW-DF2": 0.06, "RPBE": 0.05}, "binding_energy_eV": {"r²SCAN+rVV10": 8.06, "HSE06+rVV10": 8.03, "rev-vdW-DF2": 7.94, "RPBE": 7.13}, "top_over_the_free_atom_eV": {"r²SCAN+rVV10": -4.41, "HSE06+rVV10": -4.28, "rev-vdW-DF2": -4.22, "RPBE": -3.44}, "deepest_minimum_over_the_solid_metal_eV": {"r²SCAN+rVV10": 0.24}, "top_over_the_solid_metal_eV": {"r²SCAN+rVV10": 3.89}}, "agreement": {"barrier_from_above": "The 4 functionals span 0.09 eV (2% of r²SCAN+rVV10's value), and agree on the sign.", "binding_energy": "The 4 functionals span 0.93 eV (12% of r²SCAN+rVV10's value), and agree on the sign.", "top_over_the_free_atom": "The 4 functionals span 0.97 eV (22% of r²SCAN+rVV10's value), and agree on the sign."}, "landing_from_above": {"height_A": 0.15, "nearest_neighbours_A": {"Pt": [2.38, 2.8, 3.02], "S": [2.43, 2.46, 2.54, 2.72]}, "guest_hirshfeld_moment_muB": 0.06, "guest_bader_charge_e": 2.0, "sheet_bonds_opened": ["Pt–S from 2.39 to 3.90 Å", "Pt–S from 2.34 to 3.03 Å", "Pt–S from 2.39 to 3.37 Å"], "largest_move_of_a_sheet_atom_A": 2.06, "cell_moment_muB": {"r²SCAN+rVV10": 1.0, "HSE06+rVV10": 1.0, "rev-vdW-DF2": 1.0, "RPBE": 1.0}, "highest_filled_and_lowest_empty_level_from_the_upper_vacuum_eV": {"r²SCAN+rVV10": [-5.73, -5.22], "HSE06+rVV10": [-6.13, -5.13]}}, "landing_from_below": {"height_A": -2.13, "nearest_neighbours_A": {"S": [2.27, 2.28, 2.28], "Pt": [2.89, 2.89, 2.91]}, "guest_hirshfeld_moment_muB": 1.39, "guest_bader_charge_e": 1.49, "largest_move_of_a_sheet_atom_A": 0.32, "cell_moment_muB": {"r²SCAN+rVV10": 5.0, "HSE06+rVV10": 5.0, "rev-vdW-DF2": 3.0, "RPBE": 5.0}, "highest_filled_and_lowest_empty_level_from_the_upper_vacuum_eV": {"r²SCAN+rVV10": [-5.55, -5.3], "HSE06+rVV10": [-5.79, -5.18]}}, "top_of_the_path": {"height_A": -2.08, "nearest_neighbours_A": {"S": [2.26, 2.29, 2.29], "Pt": [2.84, 2.88, 2.92]}, "guest_hirshfeld_moment_muB": 1.36, "guest_bader_charge_e": 1.5, "largest_move_of_a_sheet_atom_A": 0.49, "cell_moment_muB": {"r²SCAN+rVV10": 5.0, "HSE06+rVV10": 5.0, "rev-vdW-DF2": 5.0, "RPBE": 5.0}, "highest_filled_and_lowest_empty_level_from_the_upper_vacuum_eV": {"r²SCAN+rVV10": [-5.57, -5.21], "HSE06+rVV10": [-5.79, -5.09]}, "energy_of_bending_the_sheet_alone_eV": 1.45}, "lower_minimum_with_an_atom_of_the_sheet_out_of_its_place": {"under_the_deepest_that_counts_eV": 1.61, "height_A": -0.18, "from_the_axis_A": 2.26, "nearest_neighbours_A": {"S": [2.39, 2.4, 2.43, 2.56, 2.62], "Pt": [2.49, 3.2, 3.23]}, "sheet_bonds_opened": ["Pt–S from 2.34 to 3.31 Å", "Pt–S from 2.39 to 3.46 Å", "Pt–S from 2.40 to 3.40 Å", "Pt–S from 2.34 to 4.89 Å", "Pt–S from 2.39 to 3.41 Å", "Pt–S from 2.40 to 5.59 Å", "Pt–S from 2.38 to 4.26 Å"], "sheet_bonds_made": ["Pt–Pt from 3.55 to 2.57 Å", "Pt–Pt from 3.51 to 2.56 Å", "Pt–S from 4.19 to 2.39 Å", "Pt–S from 5.42 to 2.40 Å"]}, "lower_minimum_away_from_the_opening": {"under_the_deepest_that_counts_eV": 0.52, "height_A": -0.27, "from_the_axis_A": 3.73, "nearest_neighbours_A": {"S": [2.33, 2.34, 2.37, 2.56], "Pt": [2.47, 3.02, 3.18]}, "sheet_bonds_opened": ["Pt–S from 2.40 to 4.32 Å", "Pt–S from 2.38 to 3.21 Å", "Pt–S from 2.38 to 3.07 Å", "Pt–S from 2.38 to 4.16 Å"]}, "path": {"about": "From above to below, in r²SCAN+rVV10, without the finer mesh. Energies count from the landing from above, and the images' include the smearing's entropy.", "steps": [{"minimum_eV": 0.0, "height_A": 0.15, "nearest_neighbours_A": {"Pt": [2.38, 2.8, 3.02], "S": [2.43, 2.46, 2.54, 2.72]}}, {"hop": "not climbed, as it looked far lower than the highest"}, {"minimum_eV": 0.75, "height_A": 0.08, "nearest_neighbours_A": {"S": [2.32, 2.45, 2.46], "Pt": [2.49, 2.59, 2.71]}}, {"hop": "climbed", "top_eV": 0.85, "images_height_A": [0.08, -0.1, -0.25, -0.26, -0.33, -0.33], "images_eV": [0.75, 0.85, 0.45, 0.32, -0.28, -0.54], "images_cell_moment_muB": [1.0, 1.0, 1.0, 1.0, 1.0, 1.0]}, {"minimum_eV": -0.54, "height_A": -0.33, "nearest_neighbours_A": {"S": [2.33, 2.33, 2.43], "Pt": [2.38, 3.13, 3.13]}}, {"hop": "climbed", "top_eV": 3.38, "images_height_A": [-0.33, -0.73, -1.08, -1.56, -2.08, -2.13], "images_eV": [-0.54, 0.95, 1.48, 2.4, 3.38, 3.34], "images_cell_moment_muB": [1.0, 1.0, 1.0, 1.0, 5.0, 5.0]}, {"minimum_eV": 3.34, "height_A": -2.13, "nearest_neighbours_A": {"S": [2.27, 2.28, 2.28], "Pt": [2.89, 2.89, 2.91]}}], "crosses_this_far_from_the_axis_A": 0.8, "higher_paths_tops_eV": [4.33]}, "structures": {"about": "Cartesian positions in Å, from r²SCAN+rVV10, of the guest and of 24 of the sheet's atoms about its way.", "cell": [[14.094, 0.0, 0.0], [-7.047, 12.206, 0.0], [0.0, 0.0, 16.0]], "empty": ["Pt -1.71 0.99 -0.07", "S -1.75 -1.01 -1.29", "Pt -3.51 4.05 0.02", "S -1.72 3.00 1.23", "S -3.53 2.04 -1.23", "Pt 0.00 -1.98 -0.07", "S 1.73 -2.99 1.23", "S 0.00 -4.08 -1.23", "Pt 1.71 0.99 -0.07", "S 3.46 -0.01 1.23", "S 1.75 -1.01 -1.29", "Pt 0.00 4.06 -0.02", "S 1.72 3.00 1.23", "S 0.00 2.02 -1.29", "S -1.77 5.08 -1.25", "Pt 3.51 -2.03 -0.02", "Pt 5.26 1.01 0.03", "S 5.28 -1.01 -1.25", "Pt 3.51 4.05 0.02", "S 3.53 2.04 -1.23", "S 1.77 5.08 -1.25", "S -3.46 -0.01 1.23", "Pt -3.51 -2.03 -0.02", "S -1.73 -2.99 1.23"], "landing_from_above": ["Ta 1.15 0.81 0.08", "Pt -1.64 0.95 -0.04", "S -1.74 -1.07 -1.21", "Pt -3.52 4.03 0.07", "S -1.72 2.97 1.24", "S -3.68 2.07 -1.25", "Pt 0.00 -1.99 0.07", "S 1.74 -3.03 1.33", "S 0.00 -4.21 -1.20", "Pt 1.84 1.81 -1.96", "S 3.30 0.04 1.20", "S 1.74 -1.13 -1.25", "Pt -0.02 4.03 -0.04", "S 1.73 2.90 1.23", "S -0.41 2.21 -1.64", "S -1.78 5.10 -1.18", "Pt 3.50 -2.05 0.06", "Pt 5.26 1.01 0.01", "S 5.27 -1.05 -1.19", "Pt 3.55 4.04 0.01", "S 4.00 2.28 -1.59", "S 1.78 5.07 -1.23", "S -3.38 0.00 1.29", "Pt -3.51 -2.05 0.07", "S -1.73 -3.02 1.33"], "landing_from_below": ["Ta 0.00 0.00 -2.28", "Pt -1.75 1.03 -0.23", "S -1.82 -1.05 -1.40", "Pt -3.53 4.06 0.03", "S -1.76 2.92 1.18", "S -3.76 2.17 -1.38", "Pt 0.00 -2.02 -0.18", "S 1.67 -2.99 1.20", "S 0.00 -4.31 -1.35", "Pt 1.75 1.02 -0.23", "S 3.40 0.07 1.18", "S 1.82 -1.06 -1.41", "Pt 0.00 4.09 0.08", "S 1.76 2.92 1.18", "S 0.00 2.15 -1.58", "S -1.76 5.10 -1.18", "Pt 3.54 -2.04 0.06", "Pt 5.28 1.03 0.03", "S 5.31 -1.04 -1.17", "Pt 3.53 4.06 0.03", "S 3.76 2.17 -1.38", "S 1.76 5.10 -1.18", "S -3.40 0.07 1.18", "Pt -3.54 -2.04 0.06", "S -1.67 -2.99 1.20"], "top_of_the_path": ["Ta 0.05 0.07 -2.22", "Pt -1.79 1.03 -0.22", "S -1.77 -1.03 -1.40", "Pt -3.54 4.06 0.01", "S -1.76 2.94 1.16", "S -3.78 2.17 -1.39", "Pt 0.02 -2.01 -0.17", "S 1.68 -3.00 1.22", "S 0.01 -4.30 -1.35", "Pt 1.78 1.02 -0.18", "S 3.45 0.03 1.25", "S 1.86 -1.04 -1.36", "Pt 0.02 4.07 0.03", "S 1.75 2.93 1.18", "S -0.21 2.24 -1.68", "S -1.77 5.12 -1.21", "Pt 3.56 -2.05 0.09", "Pt 5.27 1.02 0.06", "S 5.32 -1.04 -1.16", "Pt 3.53 4.06 0.03", "S 3.70 2.13 -1.33", "S 1.78 5.11 -1.20", "S -3.41 0.06 1.18", "Pt -3.53 -2.04 0.04", "S -1.67 -2.99 1.19"]}, "notes_on_the_results": {"doubts": ["The finer k-mesh moved r²SCAN+rVV10's barrier from 3.38 to 3.66 eV, so it probably depends on the cell's size too."]}, "run_times": ["relaxation with r²SCAN+rVV10 in our DFT code (3 atoms): 8 s on 8 vCPUs (AMD EPYC).", "starting structures, relaxed by the learned potential PET-MAD-S 1.6 (47 atoms): 30 s on 4 vCPUs (AMD EPYC).", "r²SCAN+rVV10 relaxations in our DFT code, with searches for lower electronic states, 30 runs (47 to 48 atoms): 68 to 1,297 s each on 16 vCPUs (AMD EPYC, AMD EPYC 9755, Intel Xeon).", "a search for resting places and paths, by the learned potential PET-MAD-S 1.6 (48 atoms): 941 s on 8 vCPUs (Intel Xeon).", "r²SCAN+rVV10 climbing elastic band in our DFT code, with a search for lower electronic states at its top, 6 runs (48 atoms): 717 to 3,665 s each on 16 vCPUs (AMD EPYC, Intel Xeon).", "single points in our DFT code, with searches for lower electronic states, by r²SCAN+rVV10, rev-vdW-DF2, RPBE, 5 runs (1 to 48 atoms): 94 to 1,574 s each on 16 vCPUs (AMD EPYC, Intel Xeon).", "HSE06+rVV10 single point in our DFT code, started from r²SCAN+rVV10's, with searches for lower electronic states, 3 runs (48 atoms): 38 to 55 s each on one H100.", "single points in our DFT code, with searches for lower electronic states, by r²SCAN+rVV10 (47 atoms): 119 s on 16 vCPUs (Intel Xeon).", "HSE06+rVV10 single point in our DFT code, started from r²SCAN+rVV10's, with searches for lower electronic states, 2 runs (1 to 47 atoms): 23 to 29 s each on one H200.", "r²SCAN+rVV10 relaxation of the solid metal in our DFT code (1 atoms): 21 s on 8 vCPUs (AMD EPYC)."]}